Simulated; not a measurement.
{"formula": "K2LiGaF6", "space_group": "Fm-3m", "property": "point defect", "of": {"defect": "Ga on Li's site"}, "method": {"name": "r²SCAN supercell at one k-point, searched from several starting structures in PBEsol, relaxed in VASP, given its energies by single points in our DFT code, corrected for its size, and set against HSE06's band edges", "program": "VASP 6.6.1 for the supercells' structures, with our DFT code for their energies, our DFT code for the band edges and the permittivity, and pydefect 0.10.1 for the correction", "known_error": "This sort of defect wasn't checked systematically, but donors' levels deeper than 0.1 eV were 0.4 eV from measured ones on average, and anion vacancies' 0.6 eV; formation energies were 0.5 eV off for Schottky and Frenkel pairs, nearly all in halides, and a like calculation of neutral oxygen vacancies was 0.8 eV off. All those tests but the oxygen vacancies' had VASP's energies for the supercells, and not our DFT code's. The cells weren't relaxed again in our DFT code, which would usually change the energies only slightly. A capture's relaxation and emission peak are more sensitive to that."}, "notes": ["Charges from +2 to 0 were calculated, in a supercell of 60 atoms whose images lie 9.7 Å apart. There, at one mean-value k-point, away from Γ, VASP relaxed ten defect structures with PBEsol, and then, with r²SCAN, the best at each charge that the defect held. A relaxation stops, often at its first step in the second functional, once it is predicted to gain under 4 meV more in the first or 8 meV in the second, and that gain is counted. One that runs out of steps may have up to 50 meV left. The size correction (after Kumagai and Oba) uses a static permittivity of 7.3.", "The remaining notes are on the crystal's structure and ground state.", "The gap of a halide in r²SCAN is typically 25 to 35% too narrow, by our tests."], "caution": "Some of these results are doubtful; see the notes after them.", "structure": {"cell": {"a": 7.926}, "sites": [["K", "8c", 0.25, 0.25, 0.25], ["Li", "4a", 0, 0, 0], ["Ga", "4b", 0.5, 0.5, 0.5], ["F", "24e", 0.2604, 0, 0]], "relaxed_in": "r²SCAN", "starting_structure": "a calculated one from the Materials Project"}, "values": {"host_band_gap_eV": 9.03, "stable_charges": [2, 0], "further_charges_may_be_stable": true, "transition_levels": [{"charges": "+2/0", "above_valence_band_eV": 6.08, "below_conduction_band_eV": 2.95}], "formation_energy_with_fermi_level_at_valence_band_top_eV": {"+2": -9.86, "+1": -3.39, "0": 2.3}, "formation_energy_with_fermi_level_in_mid_gap_eV": -0.83, "growth_for_these_energies": {"favours_the_defect": "most", "chemical_potentials_from_elements_at_0_K_eV": {"Ga": 0.0, "Li": -2.73}, "in_equilibrium_with": ["elemental Ga", "solid K₂GaF₅ (structure by analogy)", "solid KGaF₄ from the Materials Project"]}, "opposite_growth": {"chemical_potentials_from_elements_at_0_K_eV": {"Ga": -9.87, "Li": -5.25}, "in_equilibrium_with": ["F₂ gas at 1000 K and 1 bar", "solid LiF from the Materials Project", "solid KF from the Materials Project"], "adds_to_formation_energy_eV": 7.35}, "capture_of_a_carrier": {"charge_before": 0, "captures": "hole", "zero_phonon_line_eV": 5.69, "relaxation_energy_eV": null, "mean_phonon_energy_meV": null, "huang_rhys_factor": null, "classical_barrier_to_nonradiative_capture_eV": null, "emission_peak_if_radiative_eV": null, "emission_width_at_300_K_eV": null}}, "ground_state": {"method": "r²SCAN", "program": "our DFT code", "energy_above_hull_meV_per_atom": 0, "magnetic_order": "none"}, "notes_on_the_results": {"notes": ["Aligned by the mean electrostatic potential, HSE06's valence-band top lies 1.11 eV below r²SCAN's, and its conduction-band bottom 0.34 eV above r²SCAN's, whose gap is 7.58 eV with the supercell's settings. Unless it is said below, a deep level stays put while those edges move, so its depth changes by that edge's shift.", "The formation energies and levels are from single points in our DFT code with r²SCAN, at the same k-point, on the structures that VASP relaxed: the perfect cell's and the defect's at charges of +2, +1 and 0. The elements' energies are our DFT code's too, as the chemical potentials are. The structures, the spins, the orbitals that decide which states count and the relaxation that follows a capture are VASP's. So are r²SCAN's own gap and band edges above, and the energy by which the perfect crystal traps a carrier, which therefore compares only roughly with the energies here.", "The level (+2/0) takes more than one electron at once (negative U), and there the charge +1 lies 0.39 eV higher.", "At a charge of +2, it has 6 F at 1.90 Å, where Li had 6 F at 2.06 Å. At a charge of 0, it has 6 F at 2.25 Å, where Li had 6 F at 2.06 Å.", "At a charge of 0 the defect can capture a hole from the valence-band top, which frees 5.69 eV. The energy that the atoms then give to phonons is too sensitive to the small forces that were left on the initial structure, so it isn't given, and nor is what follows from it. Any error in HSE06's gap passes into these energies. This capture is at the level (+1/0), 5.69 eV above the valence-band top and 3.33 eV below the conduction-band bottom. That isn't among the levels above, since the state at a charge of +1 misses being stable by 0.39 eV where it comes nearest. In that state, with one unpaired electron and 55% of the atoms' spin on one Ga, it has 6 F at 2.07 Å, where Li had 6 F at 2.06 Å. The hole is taken from its band's edge, though by this method it first traps itself in this crystal, by 1.59 eV, which would lower the zero-phonon line by as much.", "No run was made at a negative charge, since the search stops where PBEsol shows no level of the defect's own for more electrons, so such a state isn't ruled out.", "F₂ is taken as no richer than at 1000 K and 1 bar, and all else is at 0 K. With the Fermi level less than 4.93 eV above the valence-band top its energy is below zero, so it would form until it had pushed the Fermi level back.", "Only the nearest neighbours are listed, so longer bonds may be left out. HSE06 often makes so wide a gap too narrow, by a few tenths of an eV or, in the widest, by over 2 eV, so levels may lie further from one edge or both than is given, and one just inside the true gap may be missed. The edges' error also passes into the formation energies of charged states, and of those with a shallow or localised carrier."]}, "run_times": {"this_property": ["Our DFT code, r²SCAN single point, 5 runs: from 4 s (10 atoms, 4×4×4 k-mesh) to 45 s (60 atoms, 1 k-point, spin-polarised, charged cell) on 4 vCPUs (Intel Xeon), summing to 1.8 min.", "Our DFT code, HSE06 single point (10 atoms, 4×4×4 k-mesh): 14 s on 16 vCPUs (Intel Xeon).", "Our DFT code, r²SCAN single point with band energies (10 atoms, 5×5×5 k-mesh, bands at 4 k-points): 8 s on 4 vCPUs (Intel Xeon).", "Our DFT code, r²SCAN DFPT Γ-point phonons, permittivity and Born charges with their ground state (10 atoms, 4×4×4 k-mesh, further k-points of its own for the field's response): 56 s on 4 vCPUs (Intel Xeon).", "pydefect, finite-size charge corrections, 10 runs: 2 to 3 s each on 4 vCPUs, summing to 27 s.", "Its runs, timed or not, include those on the perfect crystal, and any on an element, but not those behind its hull of competing phases."]}}